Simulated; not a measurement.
{"formula": "CmPdBi", "space_group": "F-43m", "property": "band gap", "method": {"name": "HSE06, without phonons or spin–orbit coupling", "program": "dft", "known_error": "In our tests HSE06 closed several narrow gaps, of up to 0.3 eV, and an optical one of 0.75 eV. A zero can also be false where the real crystal has a lower symmetry."}, "notes": ["The run keeps the crystal's symmetry, so it could miss a gap that needs orbitals or charges to order.", "The remaining notes are on the crystal's structure and ground state.", "Nearly all the compounds of Cm from which the hull is built are copies of like elements' compounds, so a missing competing phase is likelier than usual."], "caution": "The crystal's structure or ground state is in some doubt; see the notes after the results.", "values": {"band_gap_eV": 0.0}, "structure": {"cell": {"a": 6.746}, "sites": [["Cm", "4a", 0, 0, 0], ["Pd", "4c", 0.25, 0.25, 0.25], ["Bi", "4b", 0.5, 0.5, 0.5]], "relaxed_in": "r²SCAN+rVV10", "starting_structure": "a calculated one, made by putting other elements into a structure from the Materials Project or the Crystallography Open Database, with its cell estimated from like compounds, by learned potentials and a fit to DFT's volumes"}, "ground_state": {"method": "r²SCAN+rVV10", "program": "dft", "energy_above_hull_meV_per_atom": 0, "band_gap_eV": 0.0, "band_gap_with_spin_orbit_eV": 0.0, "magnetic_order": "antiferromagnetic"}, "notes_on_the_results": {"notes": ["The bands touch, cross or nearly do, so any gap is under 0.05 eV.", "The band edges aren't followed once the gap has closed, so how far the bands overlap or have crossed is unknown.", "The remaining notes are on the crystal's structure and ground state.", "The ground state's bands, in r²SCAN+rVV10, touch or overlap only slightly, and that functional can close a real gap.", "r²SCAN+rVV10 can choose the wrong magnetic order in a metal."]}, "run_times": {"this_property": ["HSE06 single point with band energies, 2 runs (6 atoms, 108 k-points, bands at 3 k-points, spin-polarised): 95 s to 2.8 min each on 16 vCPUs (Intel Xeon).", "PBEsol+U single point, 3 runs (6 atoms, 25 k-points, spin-polarised): 5 to 8 s each on 4 vCPUs (Intel Xeon), summing to 20 s.", "PBEsol+U search for the lowest filling of the orbitals (6 atoms, 25 k-points, spin-polarised, light settings): 6 s on 4 vCPUs (Intel Xeon).", "Together these used 72 vCPU-minutes."]}}